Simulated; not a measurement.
{"formula": "BaZn(BO3)F", "space_group": "P-6", "property": "doping limits", "method": {"name": "r²SCAN supercells of the charged native defects, at one k-point, corrected for their size, and set against HSE06's band edges", "program": "VASP 6.6.1, with our DFT code for the band edges and the permittivity, and pydefect 0.10.1 for the correction", "known_error": "Where two crystals' limits differed by 0.75 eV or more, the one with the lower value had reached the higher measured carrier density in 26 of 26 p-type pairs, mostly against three oxides, and 36 of 47 n-type ones, and in wide gaps the limits can be too hopeful by 0.7 eV or more."}, "notes": ["A limit is the Fermi level at which the first of these native defects costs nothing, and says nothing of whether a dopant dissolves or is shallow. The growth may be as rich in F as the element is at 0 K, and isn't limited by the hot gas.", "The remaining notes are on the crystal's structure and ground state.", "The gap in r²SCAN is typically 20 to 30% too narrow, by our tests."], "caution": "Some of these results are doubtful; see the notes after them.", "structure": {"cell": {"a": 5.062, "c": 4.294}, "sites": [["Ba", "1a", 0, 0, 0], ["Zn", "1d", "1/3", "2/3", 0.5], ["B", "1f", "2/3", "1/3", 0.5], ["O", "3k", 0.3837, 0.074, 0.5], ["F", "1c", "1/3", "2/3", 0]], "relaxed_in": "r²SCAN", "starting_structure": "a measured one from the Crystallography Open Database"}, "values": {"host_band_gap_eV": 5.47, "p_type_limit_above_valence_band_eV": 1.84, "n_type_limit_below_conduction_band_eV": 1.44, "growth_for_these_limits": "the best for each doping", "are_only_lower_bounds": true}, "ground_state": {"method": "r²SCAN", "program": "our DFT code", "energy_above_hull_meV_per_atom": 8, "magnetic_order": "none"}, "notes_on_the_results": {"notes": ["The limits are from vacancies of Ba, Zn, B, O and F; the vacancy of a whole BO₃ ion; interstitial Ba, Zn, B, O and F; the antisites F on O, F on Ba, F on Zn, F on B, O on Ba, O on Zn, O on B, Ba on F, Ba on O, Zn on F, Zn on O, B on F, B on O, B on Zn, O on F and Zn on B. Net charges are in brackets, with any spin. With its electrons paired, each is taken at its usual charges, or, if it has none, at growing charges of both signs, up to one that is too great for it, and beyond 4 only as far as its ions' full charges lead. Unpaired electrons are tried where one of those states has a level for them. A listed state needn't be the defect's stable one anywhere in the gap, and at a high charge may include carriers that the host traps beside it. No molecular ion was calculated as an interstitial. The supercell has 56 atoms, and its images lie 10.0 Å apart. There, at one mean-value k-point, away from Γ, VASP relaxed 151 defect structures with PBEsol, and then, with r²SCAN, each defect's best at each charge that it held. A relaxation stops, often at its first step in the second functional, once it is predicted to gain under 4 meV more in the first or 8 meV in the second, and that gain is counted. One that runs out of steps may have up to 50 meV left. The size correction (after Kumagai and Oba) uses a static permittivity of 8.9 to 11.7 by axis.", "Aligned by the mean electrostatic potential, HSE06's valence-band top lies 0.88 eV below r²SCAN's, and its conduction-band bottom 0.38 eV above r²SCAN's, whose gap is 4.21 eV with the supercell's settings. The chemical potentials are bounded by the crystal's competing phases, calculated in our DFT code with r²SCAN at 0 K, and by O₂ at 1000 K and 1 bar, with free energies from CODATA and the NIST-JANAF tables. Any lower form of its own formula is ignored. These energies put the crystal 8 meV per atom above its competing phases of other formulas, which is within the functional's error, so it is taken as level with them, which narrows the chemical potentials' range or fixes them.", "p-type limit: 1.84 eV, counted from the valence-band top into the gap. With the Fermi level there, the F vacancy (+) costs nothing. This is with chemical potentials, counted from the elements at 0 K, of −5.57 eV for Ba, −2.17 eV for Zn, −5.19 eV for B, −1.10 eV for O and −3.49 eV for F, in equilibrium with O₂ gas at 1000 K and 1 bar, solid BaF₂ from the Materials Project, solid ZnO from the Materials Project, solid Ba₃B₆O₁₁F₂ from the Materials Project and solid Ba₅Zn₂(BO₃)₄F₂ from the Materials Project.", "In that growth, with the Fermi level at the valence-band top, the formation energies, in the order in which the donors would pin it, are −1.84 eV for the F vacancy (+), −3.19 eV for the BO₃ vacancy (3+), −1.44 eV for the O vacancy (2+), −0.60 eV for F on O (+), −0.48 eV for B on Zn (+), −1.42 eV for Zn on F (3+), −0.61 eV for interstitial Zn (2+), −0.83 eV for Zn on O (4+), 0.09 eV for Ba on F (3+), 0.73 eV for B on F (4+), 0.47 eV for interstitial Ba (2+), 0.75 eV for Zn on F (2+, spin 1/2), 1.43 eV for Zn on O (3+, spin 1/2), 1.77 eV for B on F (3+, spin 1/2), 2.71 eV for Ba on O (3+, spin 1/2), 2.42 eV for Zn on O (2+), 4.63 eV for B on O (3+), 3.58 eV for Ba on F (2+, spin 1/2), 4.56 eV for Ba on O (2+), 2.64 eV for interstitial Zn (+, spin 1/2), 2.80 eV for Zn on F (+), 5.61 eV for F on B (2+), 6.69 eV for B on O (2+, spin 1/2), 3.86 eV for O on B (+), 4.91 eV for O on Zn (+, spin 1/2), 5.13 eV for interstitial Ba (+, spin 1/2), 5.91 eV for Zn on O (+, spin 1/2), 6.06 eV for F on B (+, spin 1/2), 7.92 eV for Ba on F (+, spin 1), 8.80 eV for Ba on O (+, spin 1/2) and 8.94 eV for B on O (+). For interstitial B (3+), a lower form of Ba on F (+, spin 1), a lower form of Ba on F (3+), Ba on O (4+), a lower form of Zn on O (4+), B on F (2+), a lower form of B on F (4+) and B on O (5+) there is only a rough estimate from PBEsol, by which each would pin the Fermi level later. Around the F vacancy (+), its 2 nearest Zn (at first 2.15 Å away) move about 0.05 Å outwards.", "n-type limit: 1.44 eV, counted from the conduction-band bottom into the gap. With the Fermi level there, O on F (−) costs nothing. This is with chemical potentials, counted from the elements at 0 K, of −3.39 eV for Ba, 0.00 eV for Zn, −1.93 eV for B, −3.27 eV for O and −4.58 eV for F, in equilibrium with elemental Zn, solid BaF₂ from the Materials Project, solid ZnO from the Materials Project, solid Ba₃B₆O₁₁F₂ from the Materials Project and solid Ba₅Zn₂(BO₃)₄F₂ from the Materials Project.", "In that growth, with the Fermi level at the conduction-band bottom, the formation energies, in the order in which the acceptors would pin it, are −1.44 eV for O on F (−), −1.38 eV for interstitial F (−), −1.99 eV for interstitial O (2−), −1.77 eV for the Ba vacancy (2−), −1.53 eV for the Zn vacancy (2−), −0.48 eV for the F vacancy (−), 0.07 eV for O on Ba (3−, spin 1/2), 0.84 eV for Zn on B (2−, spin 1/2), 1.39 eV for the B vacancy (3−), 0.91 eV for Zn on B (−), 1.03 eV for interstitial O (−, spin 1/2), 3.21 eV for Zn on F (3−), 2.42 eV for Zn on F (2−, spin 1/2), 2.90 eV for O on Ba (2−), 5.88 eV for B on F (4−), 4.58 eV for B on F (3−, spin 1/2), 3.10 eV for the B vacancy (2−, spin 1/2), 3.12 eV for F on Zn (2−, spin 1/2), 3.57 eV for O on Zn (2−), 1.99 eV for the Zn vacancy (−, spin 1/2), 4.21 eV for B on F (2−, spin 1), 2.77 eV for Zn on F (−), 7.15 eV for O on B (2−, spin 1/2), 5.44 eV for B on F (−, spin 3/2), 5.71 eV for B on O (−), 6.18 eV for F on Zn (−), 6.56 eV for F on Ba (−), 6.94 eV for O on Ba (−, spin 1/2) and 8.94 eV for O on B (−). Where a defect costs more at a greater charge, by these energies it never takes that charge with the Fermi level in the gap. For F on Ba (3−), F on Zn (3−), F on B (2−), F on B (4−), O on Ba (4−), O on Zn (4−), O on Zn (−), O on B (3−), O on B (5−), Ba on F (−), Ba on F (3−), a lower form of Zn on F (3−), Zn on O (2−), Zn on O (4−), B on O (3−) and B on O (2−) there is only a rough estimate from PBEsol, by which each would pin the Fermi level later. O on F (−) has 2 Zn at 1.96 Å and 3 Ba at 2.82 Å, where F had 2 Zn at 2.15 Å and 3 Ba at 2.92 Å.", "HSE06 often falls short in a gap this wide. DD-RSH-CAM, a hybrid whose exact exchange follows the crystal's screening in r²SCAN, puts the band edges 7.8 eV apart, by our DFT code and without spin–orbit coupling. In oxides that is often 0.5 eV or more too wide. With its edges in place of HSE06's, the same defects would give a p-type limit of 3.49 eV and an n-type limit of 2.06 eV. That can't be trusted across so large a difference, but the limits from HSE06 are probably too hopeful.", "Interstitial F (+), F on Ba (+), F on Zn (+), F on B (4+), F on B (3+), O on Ba (2+), O on Ba (+), O on Zn (2+), O on B (3+), O on B (2+) and F on Ba (2−) are left out, since each doesn't hold that charge here, and takes electrons from the valence band or from distant atoms. Ba on O (2−) and Ba on O (−) are left out, since each doesn't hold that charge here, and gives electrons to the conduction band or to distant atoms. Whether a defect holds a charge was tested only in PBEsol or r²SCAN, so a state that is left out might be held with the Fermi level between r²SCAN's band edge and HSE06's."]}, "run_times": {"this_property": ["Our DFT code, r²SCAN single point (7 atoms, 150 k-points): 5 s on 4 vCPUs (Intel Xeon 6975P-C).", "Our DFT code, HSE06 single point with band energies (7 atoms, 80 k-points, bands at 3 k-points): 20 s on 16 vCPUs (AMD EPYC).", "Our DFT code, r²SCAN single point with band energies (7 atoms, 252 k-points, bands at 4 k-points): 7 s on 4 vCPUs (AMD EPYC).", "Our DFT code, r²SCAN DFPT Γ-point phonons, permittivity and Born charges with their ground state (7 atoms, 150 k-points, further k-points of its own for the field's response): 10 s on 16 vCPUs (AMD EPYC).", "pydefect, finite-size charge corrections, 214 runs: 1 to 7 s each on 4 vCPUs, summing to 10 min.", "Our DFT code, r²SCAN DFPT permittivity and Born charges with their ground state (7 atoms, 150 k-points, further k-points of its own for the field's response): 13 s on 4 vCPUs (AMD EPYC).", "Our DFT code, RPA@r²SCAN dielectric matrix at one q-point with its ground state (7 atoms, 2×2×2 k-mesh, 855 empty bands, 150 eV screening cutoff): 11 s on 4 vCPUs (AMD EPYC).", "Our DFT code, DD-RSH-CAM single point (7 atoms, 80 k-points): 15 s on 16 vCPUs (AMD EPYC).", "Our DFT code, DD-RSH-CAM's screened stand-in single point with band energies (7 atoms, 80 k-points, bands at 3 k-points): 29 s on 16 vCPUs (AMD EPYC).", "Its runs, timed or not, include those on the perfect crystal, and any on an element, but not those behind its hull of competing phases."]}}